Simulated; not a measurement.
{"formula": "LaSc4Ga5", "space_group": "P4/mmm", "property": "optical response and colour of a metal", "method": {"name": "r²SCAN", "program": "dft", "known_error": "In our tests on 21 metals, its reflectance near 633 nm missed the measured one by 4 percentage points in the median, but by 19 to 28 in copper, TiN and AuAl₂, and in an earlier test by 38 in VN."}, "notes": ["The spectrum is that of independent particles, without local fields or spin–orbit coupling. The free electrons' damping isn't calculated, but taken as 0.1 eV. The transitions between bands are smeared by 0.1 eV, and their lifetimes, which would smooth peaks and dips, are left out.", "A reflectance is a flat surface's at normal incidence, and the colour is that of its mirror reflection in daylight. They and ε are means over polarisations. The film is free-standing and has that mean ε, and the sunlight is AM1.5G. The sphere is far smaller than the wavelength, and a value for a range is a mean over photon energy.", "r²SCAN misplaces the f levels of La, so the transitions from or to them are unreliable.", "The lowest plasmon is taken as the first energy at which ε₁ rises through zero with an ε₂ under 2, or under 5 if that zero is sharp. The strongest peak of energy loss can lie far higher. Over 8 eV ε₁ often grazes zero, so the plasmon can be many eV wide, and another zero could have counted. Its energy hasn't been tested against measurement."], "values": {"unscreened_plasma_energy_of_free_electrons_eV": 3.3, "least_unscreened_plasma_energy_over_polarisations_eV": 1.86, "polarisation_of_plasmon_and_onset": "across c", "lowest_plasmon_eV": 13.75, "interband_onset_eV": null, "reflectance_percent": {"450 nm": 58, "550 nm": 58, "633 nm": 58, "650 nm": 59}, "permittivity_at_633_nm": {"ε1": -1.1, "ε2": 24}, "interband_ε2": {"0.5 eV": 40, "0.75 eV": 50, "1 eV": 40, "1.25 eV": 38, "1.5 eV": 33, "2 eV": 24, "3 eV": 15, "5 eV": 8.2}, "plasmonic_quality_−ε1/ε2_at_633_nm": 0.05, "colour_CIELAB": {"L*": 80, "a*": 0, "b*": 0, "C*": 0}, "sunlight_absorbed_by_an_opaque_piece_percent": 40, "daylight_through_a_10_nm_film_percent": 19, "width_of_hyperbolic_range_eV": 0.05, "absorption_of_a_small_sphere_in_water_um2_per_um3": {"400 to 700 nm": 14, "700 to 1350 nm": 4.0}, "mean_interband_ε2_from_800_to_2500_nm": 42}, "structure": {"cell": {"a": 3.439, "c": 17}, "sites": [["La", "1a", 0, 0, 0], ["Sc", "2g", 0, 0, 0.2164], ["Sc", "2g", 0, 0, 0.4054], ["Ga", "1d", 0.5, 0.5, 0.5], ["Ga", "2h", 0.5, 0.5, 0.1255], ["Ga", "2h", 0.5, 0.5, 0.3109]], "relaxed_in": "r²SCAN", "starting_structure": "a calculated one from the Alexandria database"}, "ground_state": {"method": "r²SCAN", "program": "dft", "energy_above_hull_meV_per_atom": 78, "magnetic_order": "none"}, "notes_on_the_results": {"notes": ["The free electrons' plasma energy is 3.30 eV (3.8 across c and 1.9 along c). The plasmon is given for light polarised across c, where the crystal conducts best. That polarisation's ε₁ first rises through zero at 0.47 eV, but with an ε₂ of 36 that is too damped to count as a plasmon. The lowest zero that is sharp, or has little loss, is the plasmon at 13.75 eV.", "Up to 8 eV, the mean ε₂ of the transitions between bands has local peaks of 53 at 0.7 eV and 10 at 5.7 eV. For light polarised across c, the ε₂ of the transitions between bands is already over 1 at 0.3 eV, the lowest energy that is looked at, so no onset is given. A clear window, in which it stays under 1 just above the plasmon, is looked for only where the plasmon lies under 5 eV.", "At 633 nm, by axis, ε is −2.8 + 21i across c and 2.3 + 29i along c.", "The absorption of a small sphere of it in water has no strong, clear peak between 0.5 and 5 eV, but rises to 61 μm² per μm³ by 5 eV. The sphere's plasmon needs ε₁ near −3.5 and a small ε₂.", "From 0.32 eV to 0.37 eV the crystal is hyperbolic: ε₁ is negative for one polarisation and positive for another, and in both larger in size than ε₂. The loss matters least at 0.35 eV, where ε is −53 + 42i across c and 47 + 35i along c. Its lower end is set by the positive ε₁, and just beyond it ε is 34 + 38i along c. Its upper end is set by the negative ε₁, and just beyond it ε is −35 + 37i across c."]}, "run_times": {"this_property": ["r²SCAN single point with independent-particle optics (10 atoms, 324 k-points, 162-point k-mesh for the optics, 153 bands, k·p interpolation between the k-points): 2.6 min on 4 vCPUs (Intel Xeon)."]}}